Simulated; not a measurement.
{"formula": "K2GeSe4", "space_group": "P2_1/c", "property": "band gap", "method": {"name": "HSE06, without phonons or spin–orbit coupling, but for the values that name the coupling", "program": "dft", "known_error": "In our tests on 150 semiconductors to which it gave 1 to 4 eV, HSE06 missed the measured gap by 0.3 eV on average, and was up to about 1 eV too narrow in ionic ones."}, "notes": ["HSE06's band edges were sought on its k-mesh, at points where the ground state's bands lie at or near their edges, and where its own levels pointed to a narrower gap. So a place that symmetry doesn't fix is usually taken from those bands, and is only rough.", "Coordinates of k are in the reciprocal axes of the conventional cell."], "caution": "The crystal's structure or ground state is in some doubt; see the notes after the results.", "structure": {"cell": {"a": 11.92, "b": 8.136, "c": 8.894, "beta": 105.4}, "sites": [["K", "4e", 0.0482, 0.0709, 0.2253], ["K", "4e", 0.3488, 0.0858, 0.6864], ["Ge", "4e", 0.2566, 0.6308, 0.542], ["Se", "4e", 0.1234, 0.6687, 0.0383], ["Se", "4e", 0.1999, 0.1309, 0.9548], ["Se", "4e", 0.3584, 0.5414, 0.8032], ["Se", "4e", 0.4235, 0.7209, 0.4523]], "relaxed_in": "r²SCAN+rVV10", "starting_structure": "a calculated one from the Materials Project"}, "values": {"band_gap_eV": 2.72, "gap_type": "indirect", "valence_top_at": "zone-boundary point k = (0.5, 0, 0)", "conduction_bottom_at": "near k = (0.33, 0, 0.42)", "least_direct_gap_eV": 2.79, "least_direct_gap_at": "near k = (0.29, 0.25, 0.1)", "band_gap_with_spin_orbit_eV": 2.7}, "ground_state": {"method": "r²SCAN+rVV10", "program": "dft", "energy_above_hull_meV_per_atom": 0, "band_gap_eV": 2.1, "magnetic_order": "none"}, "notes_on_the_results": {"notes": ["At their nearest, the two edges' k-points lie 0.29 Å⁻¹ apart.", "The gap with spin–orbit coupling is HSE06's, less the 0.02 eV that the coupling takes from the gap in r²SCAN on this structure.", "The remaining notes are on the crystal's structure and ground state.", "Learned potentials relaxed some other structures of this formula and put them higher, and DFT didn't calculate them, so one may still be lower."]}, "run_times": {"this_property": ["HSE06 single point with band energies (28 atoms, 12 k-points, bands at 9 k-points): 63 s on 32 vCPUs (AMD EPYC).", "r²SCAN single point, 2 runs (28 atoms): 40 s (12 k-points) and 56 s (54 k-points) on 4 vCPUs (Intel Xeon).", "r²SCAN single point with band energies (28 atoms, 12 k-points, bands at 61 k-points): 4 s on one H100 GPU.", "r²SCAN single point with band energies, 3 runs (28 atoms, 12 k-points): from 47 s (bands at 15 k-points) to 1.7 min (bands at 71 k-points) on 4 vCPUs (Intel Xeon 6975P-C), summing to 3.5 min.", "r²SCAN+SOC single point with band energies (28 atoms, 12 k-points, with a search for the band edges over many further k-points): 49 s on 16 vCPUs (AMD EPYC).", "Together these used 67 vCPU-minutes and 4 s of an H100.", "Of these, the runs added for a study of the band edges with spin–orbit coupling (methods run: r²SCAN, r²SCAN+SOC) used 34 vCPU-minutes and 4 s of an H100.", "A calculation may also rest on runs that weren't added for it."]}}